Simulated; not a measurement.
{"formula": "CrMn2Ni9", "space_group": "P4/mmm", "property": "plasma frequency and Fermi velocity", "method": {"name": "r²SCAN", "program": "The DFT code and BoltzTraP2 26.3.1", "known_error": "In our tests on 28 metals, its plasma frequencies missed the measured ones by 13% in the median and were mostly too high, most of all in the magnets Fe and FeSn, at 1.7 and 2.6 times the measured."}, "notes": ["BoltzTraP2 interpolated the bands from 6318 irreducible k-points. The sums over the Fermi surface are at 300 K, without spin–orbit coupling. The plasma frequency is Drude's, unscreened. All electrons are taken to have one mean free path λ, which isn't calculated. Correlations that make electrons heavier are left out.", "These are the figures of the magnetic order that is given, and can change much with that order.", "The remaining notes are on the crystal's structure and ground state.", "r²SCAN puts the magnetic metals Cr, Fe and Co too low in energy beside many of their compounds, so one that has been made can seem unstable, most of all where that element is among its competing phases.", "r²SCAN can give a metal moments that are too large, or that the real one lacks, and can choose the wrong order."], "structure": {"cell": {"a": 3.537, "c": 10.642}, "sites": [["Cr", "1a", 0, 0, 0], ["Mn", "2g", 0, 0, 0.3333], ["Ni", "1c", 0.5, 0.5, 0], ["Ni", "2e", 0, 0.5, 0.5], ["Ni", "2h", 0.5, 0.5, 0.3325], ["Ni", "4i", 0, 0.5, 0.1646]], "relaxed_in": "r²SCAN", "starting_structure": "a calculated one from the Alexandria database"}, "values": {"plasma_frequency_eV": 3.77, "rms_fermi_velocity_1e5_m_per_s": 3.36, "resistivity_times_mean_free_path_1e-16_ohm_m2": 13.3, "lowest_plasma_frequency_eV": 3.35, "highest_plasma_frequency_eV": 3.96, "resistivity_times_mean_free_path_along_best_axis_1e-16_ohm_m2": 11.8, "resistivity_times_mean_free_path_along_worst_axis_1e-16_ohm_m2": 17.6, "spin_polarisation_of_current_percent": 9}, "ground_state": {"method": "r²SCAN", "program": "dft", "energy_above_hull_meV_per_atom": 10, "magnetic_order": "ferromagnetic"}, "notes_on_the_results": {"notes": ["The plasma frequency is 3.96 eV in the ab plane and 3.35 along c, with a root mean square of 3.77.", "The resistivity times λ is 11.8 × 10⁻¹⁶ Ω m² in the ab plane and 17.6 along c, with a harmonic mean of 13.3.", "The mean plasma frequency is 2.78 eV for the majority spin and 2.55 eV for the minority spin, which add in squares. In these sums the two spins have 0.25 and 0.29 states per eV and atom, with root-mean-square velocities of 3.66 and 3.09 × 10⁵ m/s. With one relaxation time, the current's spin polarisation is 9%, in favour of the majority spin."]}, "run_times": {"this_property": ["r²SCAN single point with band energies, 40 runs (12 atoms, 726 k-points, spin-polarised): from 23 s (bands at 60 k-points) to 50 s (bands at 320 k-points) on 16 vCPUs (AMD EPYC), summing to 20 min.", "BoltzTraP2, band interpolation and Boltzmann transport, 5 runs (12 atoms): from 14 s (25 bands, 60 irreducible k-points) to 65 s (25 bands, 2,356 irreducible k-points) on 4 vCPUs (AMD EPYC), summing to 2.1 min.", "BoltzTraP2, band interpolation and Boltzmann transport (12 atoms, 25 bands, 6,318 irreducible k-points): 3.6 min on 32 vCPUs (AMD EPYC).", "Together these used 7.5 vCPU-hours."]}}